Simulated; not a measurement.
{"formula": "BeSnP2", "space_group": "I-42d", "property": "point defect", "of": {"defect": "Li on Be's site"}, "method": {"name": "HSE06 supercell at one k-point, with the atoms held where r²SCAN left them after a search in PBEsol, and corrected for its size", "program": "VASP 6.6.1, with our DFT code for the band gap and the permittivities, and pydefect 0.10.1 for the correction", "known_error": "Only two deep acceptors' levels were checked, which were 0.06 and 0.13 eV deeper than measured."}, "notes": ["Charges from +1 to −1 were calculated, in a supercell of 48 atoms whose images lie 10.1 Å apart. There, at one mean-value k-point, away from Γ, VASP relaxed seven defect structures with PBEsol, and then, with r²SCAN, the best at each charge that the defect held. A relaxation stops, often at its first step in the second functional, once it is predicted to gain under 4 meV more in the first or 8 meV in the second, and that gain is counted. One that runs out of steps may have up to 50 meV left. The size correction (after Kumagai and Oba) uses a static permittivity of 11.7 to 11.8 by axis.", "Only the nearest neighbours are listed, so longer bonds may be left out.", "The remaining notes are on the crystal's structure and ground state.", "The gap in r²SCAN is typically 20 to 30% too narrow, by our tests."], "caution": "Some of these results are doubtful; see the notes after them.", "structure": {"cell": {"a": 5.408, "c": 10.874}, "sites": [["Be", "4a", 0, 0, 0], ["Sn", "4b", 0, 0, 0.5], ["P", "8d", 0.1986, 0.25, 0.125]], "relaxed_in": "r²SCAN", "starting_structure": "a calculated one from the Materials Project"}, "values": {"host_band_gap_eV": 1.64, "stable_charges": [0, -1], "transition_levels": [{"charges": "0/-1", "above_valence_band_eV": null, "below_conduction_band_eV": null}]}, "ground_state": {"method": "r²SCAN", "program": "our DFT code", "energy_above_hull_meV_per_atom": 5, "magnetic_order": "none"}, "notes_on_the_results": {"notes": ["VASP then ran HSE06 on two of the defect's structures and on the perfect cell, with the atoms held. Those are the states that were stable in r²SCAN or might become so, and the hybrid hasn't tested any other charge. The valence-band top is the perfect cell's highest level, moved by r²SCAN's step from its k-point to the true top, and the gap of 1.6 eV is HSE06's by our DFT code. These values leave out spin–orbit coupling, which narrows the ground state's gap by 0.03 eV.", "A carrier is widely spread in the hybrid. In so small a cell its exchange with itself and the size correction then make its level too deep, so that isn't settled. In our tests such acceptors came out 0.15 to 0.35 eV deeper than measured.", "As the Fermi level rises through the gap, the defect's charge goes from 0 to −1. (0/−1) isn't settled, and came out 0.08 eV above the valence-band top and 1.56 eV below the conduction-band bottom. No positive state was found to be stable in the gap.", "Counting from the valence-band top, the study from r²SCAN's energies, in the same gap, has (0/−1) shallow, about 0.041 eV from the valence-band top by a hydrogen-like model.", "At a charge of −1, it has 4 P at 2.35 Å, where Be had 4 P at 2.20 Å. At a charge of 0, with one unpaired electron and 43% of the atoms' spin on two P, it has 4 P at 2.34 to 2.42 Å, where Be had 4 P at 2.20 Å.", "At a charge of 0 a carrier has a wide orbital, which in so small a cell gains up to 0.14 eV too much by exchange with itself, so it may be bound that much less."]}, "run_times": {"this_property": ["Our DFT code, r²SCAN single point (8 atoms, 75 k-points): 6 s on 4 vCPUs (Intel Xeon Platinum 8488C).", "Our DFT code, HSE06 single point with band energies (8 atoms, 5×5×5 k-mesh, bands at 3 k-points): 62 s on 16 vCPUs (AMD EPYC).", "Our DFT code, r²SCAN single point with band energies (8 atoms, 147 k-points, bands at 4 k-points): 7 s on 4 vCPUs (AMD EPYC).", "Our DFT code, r²SCAN DFPT Γ-point phonons, permittivity and Born charges with their ground state (8 atoms, 147 k-points, 8×8×8 k-mesh for the density and further k-points of its own for the field's response): 29 s on 16 vCPUs (AMD EPYC).", "pydefect, finite-size charge corrections, 8 runs: 2 to 3 s each on 4 vCPUs, summing to 19 s.", "Its runs, timed or not, include those on the perfect crystal, and the semilocal search for the defect's structures."]}}